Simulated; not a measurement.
{"formula": "Ni4RhPt4", "space_group": "I4/mmm", "property": "magnetocrystalline anisotropy and orbital moments", "method": {"name": "r²SCAN with spin–orbit coupling, in the projected form, by second variation, summed by tetrahedra, without the spins' canting", "program": "dft", "known_error": "On 20 ferromagnetic metals in our tests, given their measured structures and orders, it had the measured easy direction for 16 and the anisotropy constant within a factor of two for 10, but another order can reverse its sign. r²SCAN has no unique form for spins that can tilt. On 60 random magnets with small cells, in the DFT code but with smearing, older PAW data and coarser k-meshes, the spin–orbit part in its multicollinear form, which we trust less, differed from the projected form's by a median of 21%, and had the other sign for 6."}, "notes": ["The anisotropy is for 0 K, and includes the dipolar energy. We haven't tested the orbital moments against measurements.", "The remaining notes are on the crystal's structure and ground state.", "The magnetic orders were compared without spin–orbit coupling, which is strong on Rh, and can change which is lowest.", "r²SCAN can give a metal moments that are too large, or that the real one lacks, and can choose the wrong order."], "caution": "Some of these results are doubtful; see the notes after them.", "structure": {"cell": {"a": 8.03, "c": 3.708}, "sites": [["Ni", "8h", 0.3361, 0.3361, 0], ["Rh", "2a", 0, 0, 0], ["Pt", "8i", 0.324, 0, 0]], "relaxed_in": "r²SCAN", "starting_structure": "a calculated one from the Alexandria database"}, "values": {"anisotropy_constant_MJ_per_m3": -3.04, "anisotropy_energy_meV_per_magnetic_atom": -0.45, "easy_plane_at_right_angles_to": "c", "direction_is_clear_of_the_k_point_error": true, "field_that_turns_it_out_of_the_plane_T": 12, "spin_magnetisation_T": 0.63, "orbital_moments_μB": {"spins along c": {"Ni": 0.038, "Rh": 0.057, "Pt": 0.111}, "spins along a": {"Ni": 0.016, "Rh": 0.097, "Pt": 0.113}}}, "ground_state": {"method": "r²SCAN", "program": "dft", "energy_above_hull_meV_per_atom": 42, "magnetic_order": "ferromagnetic"}, "notes_on_the_results": {"notes": ["Spin–orbit coupling is added to the collinear state by second variation. In r²SCAN the spin moments within atomic spheres are Ni 1.01, Rh 1.11, Pt 0.41 μB. The magnetic atoms are taken to be those of Ni and Rh.", "The spins lie in the plane at right angles to c. Along c they cost 0.45 meV per magnetic atom more, so K = −3.04 MJ/m³, to within about 0.22 from the k-points and how they are summed.", "In meV per magnetic atom, the energy along a less that along c is made of −0.52 from spin–orbit coupling in second variation with smearing, +0.06 from removing the smearing and +0.00 from the dipolar fields between the atoms (without a sample's shape). Half the change in each element's spin–orbit energy is Ni +0.40, Rh +0.50, Pt −1.47. That splits what two elements cause together equally between them, and would add up to the first part if second order were exact.", "Orbital moments are means over a site's atoms, projected on orthogonalised (Löwdin) atomic orbitals, in second variation, and positive where parallel to the atom's spin.", "As a magnet it has no easy axis, and so no magnetic hardness.", "The elements' parts nearly cancel, so second variation may be far off a self-consistent result.", "The dipolar part is summed over the spin density of the run without spin–orbit coupling. It leaves out each atom's field on itself, taking an atom to be all the points that lie nearest to it.", "In its projected form, r²SCAN sees the spin density only along the direction that is being tested, so a tilt of the spins away from that direction has no exchange field. Symmetry lets the spins cant when they lie along some of these directions. The projected form leaves out the energy of that canting, which can exceed the whole anisotropy, and reverse its sign.", "The finest k-mesh has 9,720 points. The directions' energies are summed on it by tetrahedra, which have no smearing but converge more slowly with the k-mesh. The density, the spin and orbital moments and the elements' shares have a Gaussian smearing of 0.1 eV. The PAW data and the cutoff, of 627 eV, are the defaults of the DFT code."]}, "run_times": {"this_property": ["r²SCAN single point (9 atoms, 360 k-points, spin-polarised): 87 s on 4 vCPUs (Intel Xeon).", "NumPy and SciPy, dipolar sum over the spin density: 12 s on 4 vCPUs (Intel Xeon).", "r²SCAN single point with force-theorem magnetic anisotropy, continued from the converged state, 2 runs (9 atoms, 360 k-points, spin-polarised): 13 min (2,880-point k-mesh for the non-self-consistent bands) and 46 min (9,720-point k-mesh for the non-self-consistent bands) on 4 vCPUs (Intel Xeon).", "Together these used 4.1 vCPU-hours."]}}